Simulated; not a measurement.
{"molecule": "PH(NHMe)2", "what": "The cross section and rate for the ionisation of bis(methylamino)phosphine by electrons, with its polarisability, in the gas", "formula": "C2H9N2P", "ligands": {"NHMe": "methylamido"}, "about": "Each species is calculated as one molecule in vacuum, in its lowest form found. Molecules are chosen to fill series, and some have never been made.", "series": ["The ions of MH(NHMe)2, in the gas", "The ions of PHX2, in the gas", "The ions of PH₃₋ₙ(NHMe)ₙ, in the gas"], "method": {"structure": "The lowest form found of the neutral, a singlet, from starts that the learned potential OrbMol-v2 proposed. It was relaxed in ωB97X-D3(BJ), in PySCF.", "cross_section": "The binary-encounter-Bethe (BEB) model of Kim and Rudd (Phys. Rev. A 50, 3954), a formula with no fitted constant, on the binding and kinetic energies of Hartree–Fock orbitals from PySCF 2.15.1. Those are in def2-TZVP. The level with the largest share (99%) of the orbital that ωB97X-D3(BJ)'s ion lacks is moved to ωB97M-V's vertical ionisation energy, as is any that lies above that, and the others keep Hartree–Fock's energies, which are often too deep. The rates depend strongly on those levels, so they're rougher than the peak. It's the total over all the ions that a collision gives, but leaves out excitation followed by autoionisation. Orbitals of like energies are listed together. Atoms beyond Ne have that basis uncontracted, and SBKJC core potentials, after Huo and Kim (Chem. Phys. Lett. 319, 576). Ionisation from those cores is left out.", "on_G₀W₀'s_levels": "The same sum, on ωB97X-D3(BJ)'s orbitals in that basis, with their binding energies from PySCF's G₀W₀ (density-fitted, by analytic continuation), and with no level moved. Each estimates a band of the photoelectron spectrum, without spin–orbit coupling, though beyond about 20 eV a real band often breaks up into satellites. Levels that DFT puts deeper than 40 eV only keep DFT's energies, and are marked so. A level's make-up is Löwdin's, in the free atoms' orbitals.", "dipole_and_polarisability": "ωB97M-V without its VV10 term, in PySCF, with all electrons in x2c-TZVPPall and diffuse functions. The polarisability is the electronic part alone, from the dipole in small static fields."}, "checks_against_measurements": ["On 13 measured peak cross sections of main-group molecules (etchants, CO2 and halides of Si, Ga, Ge and Sn), BEB on Hartree–Fock's levels is off by a mean of 1.54 Å² (20.6%), and it misses the limits that were set beforehand (20% in values, 50% in their differences, and 85% of those with the right sign). Its mean signed error is -9.8%, and its largest is 3.71 Å². Its differences between related molecules are 38% off, and 10 of the 11 that are clearly not zero have the right sign. On those 13, BEB on G₀W₀'s levels is off by 22.7%, and misses the limits too. On 7 more (alcohols, oxides of nitrogen and C2H2), which are too few to judge, the two are off by 12.5% and 20.6%, or 16.1% and 19.5% with a rough value for SiMe4.", "The rates, and the cross sections away from the peak, aren't checked.", "On 240 measured photoelectron bands up to 20 eV, of 50 small closed-shell molecules with no metal (matched in order), G₀W₀ is off by a mean of 0.24 eV (1.6%) and at most 1.0 eV, which passes the limit of 3% that was set beforehand. On 58 measured first bands of closed shells, many with heavy atoms, G₀W₀ is off by a mean of 0.15 eV (1.3%) and at most 0.5 eV, which passes the limit of 3% that was set beforehand. Radicals' aren't checked.", "On 16 measured polarisabilities (of hydrides, halides, three metallocenes and OsO4), ωB97M-V is off by a mean of 0.31 Å³ (3.6%), which passes the limit of 6% that was set beforehand, as do its trends. It had no case like this one, so this counts as unchecked."], "vertical_ionisation_energy_eV": {"ωB97M-V": 8.71, "PBE0-D3(BJ)": 8.4, "r²SCAN-D4": 8.19, "B2GP-PLYP-D3(BJ)": 8.58, "CCSD(T)": 8.7}, "Hartree–Fock_orbitals_[binding_eV,kinetic_eV,electrons]": [[9.4, 22.8, 2], [9.8, 44.1, 2, "moved to the ionisation energy"], [11.0, 38.6, 2], [13.9, 27.4, 2], [13.9, 32.0, 2], [15.1, 27.6, 2], [15.7, 28.5, 2], [16.2, 38.5, 2], [16.6, 25.5, 2], [17.3, 33.3, 2], [17.8, 33.1, 2], [21.5, 26.1, 2], [24.4, 38.4, 2], [25.3, 33.2, 2], [31.7, 48.6, 2], [32.6, 43.6, 2], [306.2, 436.0, 4], [422.9, 601.8, 4]], "BEB_cross_section_Å²": {"10 eV": 0.296, "12 eV": 1.07, "15 eV": 2.36, "20 eV": 5.25, "30 eV": 9.68, "50 eV": 13.4, "70 eV": 14.1, "100 eV": 13.7, "200 eV": 10.8, "500 eV": 6.3, "1000 eV": 3.81}, "its_peak": {"eV": 73, "Å²": 14.1}, "BEB_rate_coefficient_for_Maxwellian_electrons_m³_per_s": {"kT = 2 eV": {"value": 5.1e-16, "with_the_methods'_highest_and_lowest_ionisation_energies": [5.1e-16, 6e-16]}, "kT = 3 eV": {"value": 3.5e-15, "with_the_methods'_highest_and_lowest_ionisation_energies": [3.5e-15, 3.9e-15]}, "kT = 5 eV": {"value": 2e-14, "with_the_methods'_highest_and_lowest_ionisation_energies": [2e-14, 2.2e-14]}, "kT = 10 eV": {"value": 1e-13, "with_the_methods'_highest_and_lowest_ionisation_energies": [1e-13, 1e-13]}}, "on_G₀W₀'s_levels": {"G₀W₀_levels_[binding_eV,kinetic_eV,electrons,make-up]": [[8.9, 45.2, 2, "83% N 2p"], [9.2, 25.3, 2, "60% P 3p"], [10.0, 38.3, 2, "65% N 2p, 20% H 1s"], [13.1, 27.6, 2, "40% H 1s, 22% P 3p"], [13.2, 32.8, 2, "39% C 2p, 37% H 1s"], [14.3, 28.0, 2, "46% C 2p, 36% H 1s"], [14.7, 28.8, 2, "54% C 2p, 30% H 1s"], [15.1, 39.1, 2, "46% N 2p, 31% C 2p"], [15.4, 25.4, 2, "43% C 2p, 26% H 1s"], [16.1, 34.1, 2, "36% N 2p, 31% C 2p"], [16.5, 33.7, 2, "50% N 2p, 21% C 2p"], [19.6, 27.3, 2, "35% N 2p, 25% H 1s"], [21.9, 39.7, 2, "33% C 2s, 33% H 1s"], [22.5, 33.2, 2, "33% C 2s, 27% H 1s"], [27.3, 49.5, 2, "51% N 2s"], [28.0, 43.6, 2, "50% N 2s"], [280.2, 435.5, 4, "99% C 1s", "DFT's"], [391.7, 601.4, 4, "100% N 1s", "DFT's"]], "BEB_cross_section_Å²": {"10 eV": 0.311, "12 eV": 1.22, "15 eV": 2.73, "20 eV": 6.11, "30 eV": 11.0, "50 eV": 14.9, "70 eV": 15.6, "100 eV": 15.0, "200 eV": 11.7, "500 eV": 6.81, "1000 eV": 4.1}, "its_peak": {"eV": 71, "Å²": 15.6}, "BEB_rate_coefficient_for_Maxwellian_electrons_m³_per_s": {"kT = 2 eV": 5.8e-16, "kT = 3 eV": 4e-15, "kT = 5 eV": 2.3e-14, "kT = 10 eV": 1.1e-13}, "agreement": "Its first level, at 8.89 eV, is 2% above ωB97M-V's vertical ionisation energy. Its peak is 10% above that on Hartree–Fock's levels, and its rate at kT = 3 eV is 15% above theirs."}, "in_ωB97M-V": {"dipole_moment_D": 2.23, "mean_polarisability_Å³": 10.5}, "atoms_in_ωB97X-D3(BJ)_Å": "P 0.000 0.000 0.000; H 0.662 0.207 -1.239; C -0.934 -2.144 -1.551; N -1.170 -1.049 -0.627; H -1.846 -2.369 -2.129; H -0.153 -1.844 -2.268; H -0.600 -3.076 -1.059; H -1.992 -1.152 -0.052; C 2.061 -1.899 0.095; N 1.281 -0.844 0.716; H 1.581 -2.893 0.144; H 3.055 -1.976 0.566; H 2.216 -1.652 -0.967; H 1.242 -0.884 1.723", "run_times": ["ωB97X-D3(BJ) relaxations of a neutral species, with its vibrations, and its single points in four functionals and with spin–orbit coupling, and its ions at that structure, its Hartree–Fock orbitals and its dipole in small fields, in PySCF (14 atoms): 519 s on 4 vCPUs (AMD EPYC).", "ωB97X-D3(BJ) single points of a neutral and its cation, with the neutral's Hartree–Fock orbitals and G0W0 levels, in PySCF (14 atoms): 73 s on 4 vCPUs (Intel Xeon)."]}